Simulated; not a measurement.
{"formula": "Co3Se4O10Cl2", "space_group": "C2/m", "property": "band gap", "method": {"name": "HSE06, without phonons or spin–orbit coupling", "program": "dft", "known_error": "In our tests on 44 magnetic insulators of 3d metals, HSE06 missed the measured gap, mostly an edge of absorption, by 0.7 eV on average, and was usually too wide."}, "notes": ["The least direct gap is taken within one spin.", "Excitations within a partly filled d shell can absorb light far below this gap.", "Coordinates of k are in the reciprocal axes of the conventional cell.", "The remaining notes are on the crystal's structure and ground state.", "r²SCAN+U can choose the wrong magnetic order, or give one to a crystal that really has none."], "values": {"band_gap_eV": 4.24, "gap_type": "between opposite spins", "valence_top_at": "Γ", "conduction_bottom_at": "zone-boundary point k = (0.5, 0.5, −0.5)", "least_direct_gap_eV": 4.3, "least_direct_gap_at": "Γ", "sizes_of_the_largest_moments_within_atomic_spheres_μB": {"Co": 2.63}}, "structure": {"cell": {"a": 7.261, "b": 13.992, "c": 5.88, "beta": 107.32}, "sites": [["Co", "2a", 0, 0, 0], ["Co", "4h", 0, 0.1285, 0.5], ["Se", "8j", 0.1521, 0.3386, 0.7749], ["Cl", "4i", 0.2103, 0, 0.7482], ["O", "4h", 0, 0.387, 0.5], ["O", "8j", 0.1403, 0.1085, 0.2363], ["O", "8j", 0.1877, 0.2253, 0.7126]], "relaxed_in": "r²SCAN+U (U = 2.3 eV on Co)", "starting_structure": "a calculated one from the Materials Project"}, "ground_state": {"method": "r²SCAN+U", "program": "dft", "energy_above_hull_meV_per_atom": 0, "band_gap_eV": 3.24, "magnetic_order": "ferrimagnetic"}, "notes_on_the_results": {"notes": ["The valence top is in the majority spin, and the conduction bottom in the other."]}, "run_times": {"this_property": ["HSE06 single point with band energies (19 atoms, 24 k-points, bands at 4 k-points, spin-polarised): 3.4 min on 16 vCPUs (AMD EPYC)."]}}